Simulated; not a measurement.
{"material": "amorphous Zn₃₀Sn₂₇Al₂₂Ga₂₁ oxide", "family": "amorphous oxide semiconductors", "design": {"base": "Zn", "second": "Ga", "second_percent": 21, "third": "Al", "third_percent": 22, "fourth": "Sn", "fourth_percent": 27}, "nominal_atomic_percent": {"Al": 8.85, "Ga": 8.45, "O": 59.76, "Sn": 10.87, "Zn": 12.07}, "method": "One cell of this glass, which learned potentials quenched from the melt and DFT then relaxed. One cell's values scatter about the glass's. Springs kept the hot anions from pairing. So fast a quench leaves more disorder than a real glass has, and the composition may really crystallise or unmix. VASP then calculated the cells in r²SCAN+rVV10 at one k-point, without spin. A cell counts as relaxed if no force is over 0.15 eV/Å. A learned potential proposes how the ions follow a strain or a field, and directions in which it slides are pinned. That can leave one cell's modulus a fifth too high. The moduli are Voigt's averages, an upper bound. Neighbours are counted within 1.32 times the cation's usual distance to its three nearest anions, and their means are over the cations. The mean bond length averages each kind of bond's median. The formation energy is from the elements' crystals and molecules, whose runs had their own cutoff and k-meshes, with no correction. The electrons' responses are plain r²SCAN's. The spectrum is of independent electrons on a finer mesh, with the empty bands raised by HSE06's shift. Tauc's line is fitted where α is 30,000 to 200,000 per cm, and no gap is given where it ends well below the cells' lowest transitions. The index is at 633 nm, from ε∞ in a finite field, with that spectrum's dispersion.", "check_against_measurements": {"summary": "Against measurements on dense films and bulk glasses of oxides and oxynitrides, this method's mean error, and its root-mean-square error in a change, were: density 1% low and 5% (45 cases); Young's modulus 18% low and 21% (29 cases); index 1% high and 3% (34 cases); dielectric constant κ 3% low and 37% (76 cases); Tauc gap 13% low and 23% (31 cases, and 1 with no value). Over amorphous materials of all sorts, they were 1% high and 2% for 50 bond lengths, and 1% high and 13% for 53 coordination numbers. No formation energy or thermal conductivity was compared.", "properties": {"density": {"bar": "met", "least_change_taken_as_resolved": "12%"}, "Young's modulus": {"bar": "missed, with an error in a change of 21% (23% among films), against a bar of 11% and 64% for predicting no change", "least_change_taken_as_resolved": "26%"}, "refractive index": {"bar": "missed, with an error in a change of 4.1% among films, against a bar of 3.5% and 19% for predicting no change", "least_change_taken_as_resolved": "7%"}, "dielectric constant κ": {"bar": "missed, with an error in a change of 37% (45% among films), against a bar of 15% and 90% for predicting no change", "least_change_taken_as_resolved": "57%"}, "mean bond length": {"bar": "missed, with an error in a change of 2.7% among films, against a bar of 2% and 22% for predicting no change", "least_change_taken_as_resolved": "4%"}, "mean coordination number": {"bar": "missed, with an error in a change of 13% (15% among films), against a bar of 10% and 69% for predicting no change", "least_change_taken_as_resolved": "17%"}}}, "atoms_in_the_cell": {"Al": 9, "Ga": 9, "O": 61, "Sn": 11, "Zn": 12}, "density_g_per_cm3": 5.476, "youngs_modulus_gpa": 123.691, "mean_coordination": 4.829, "mean_bond_length_angstrom": 1.953, "formation_energy_ev_per_atom": -2.101, "bulk_modulus_gpa": 118.204, "shear_modulus_gpa": 46.655, "failures": [], "structure_from_the_learned_potential": {"cubic_cell_side_angstrom": 10.626, "positions_angstrom": {"Al": [[0.381, 0.919, 6.967], [1.205, 7.038, 6.988], [3.793, 2.983, 3.886], [2.764, 5.622, 2.314], [2.086, 2.405, 9.369], [10.354, 6.302, 2.255], [0.793, 4.057, 4.175], [4.778, 10.236, 8.949], [9.924, 9.472, 2.342]], "Ga": [[8.923, 2.736, 5.657], [1.404, 1.121, 4.027], [6.708, 7.754, 9.694], [3.77, 9.116, 6.032], [8.152, 0.1, 4.969], [8.632, 6.467, 7.636], [6.3, 2.01, 4.87], [3.084, 4.399, 6.709], [3.463, 1.445, 6.637]], "O": [[8.937, 6.781, 3.29], [2.959, 1.555, 3.063], [3.157, 0.264, 9.657], [9.866, 4.409, 5.004], [3.079, 2.777, 7.837], [5.05, 7.809, 6.143], [7.275, 3.748, 5.233], [7.325, 2.57, 1.334], [4.159, 10.475, 7.227], [3.279, 6.972, 3.323], [5.024, 0.241, 1.499], [7.594, 6.256, 6.034], [3.892, 4.37, 2.699], [8.983, 9.339, 3.891], [0.84, 10.217, 3.205], [0.417, 7.949, 2.238], [3.499, 9.639, 4.33], [6.488, 3.627, 8.09], [10.067, 7.193, 6.742], [6.974, 5.041, 0.247], [5.7, 1.097, 9.288], [0.877, 1.325, 8.654], [7.566, 1.522, 6.356], [4.537, 5.139, 5.817], [1.652, 1.757, 0.445], [1.126, 7.945, 5.069], [2.899, 9.239, 1.581], [9.14, 4.947, 8.59], [4.531, 2.302, 5.472], [8.482, 7.761, 9.023], [1.29, 3.979, 9.448], [8.178, 9.25, 6.36], [1.489, 5.323, 6.838], [8.704, 0.704, 9.063], [5.96, 7.66, 0.748], [6.504, 5.636, 3.03], [10.266, 2.58, 6.852], [1.842, 1.001, 5.848], [3.74, 5.31, 8.508], [6.273, 9.25, 8.764], [2.368, 3.666, 4.883], [9.993, 0.35, 5.586], [1.104, 7.274, 8.926], [1.073, 5.287, 2.883], [0.446, 9.591, 10.298], [10.026, 6.102, 0.528], [9.758, 2.804, 0.262], [9.611, 0.485, 1.517], [3.874, 8.533, 9.378], [6.337, 0.152, 4.564], [2.664, 8.099, 7.136], [6.149, 6.367, 8.606], [4.793, 3.449, 0.257], [9.025, 4.393, 2.341], [0.536, 9.735, 7.437], [0.328, 2.509, 3.406], [8.666, 8.61, 1.234], [6.1, 8.199, 3.693], [2.935, 6.243, 0.705], [5.52, 2.677, 3.31], [8.399, 1.822, 4.018]], "Sn": [[10.135, 8.946, 5.666], [10.318, 0.882, 10.25], [1.916, 9.202, 8.911], [9.194, 2.343, 2.252], [5.441, 4.61, 9.414], [5.88, 4.007, 1.884], [8.192, 5.197, 4.202], [8.911, 4.565, 10.592], [7.303, 7.602, 2.264], [2.052, 8.573, 3.329], [3.073, 0.576, 1.195]], "Zn": [[0.205, 4.121, 7.846], [7.144, 1.775, 8.231], [3.951, 7.891, 0.633], [6.176, 1.365, 0.448], [4.738, 6.574, 4.502], [8.109, 9.724, 8.261], [4.376, 7.115, 7.912], [6.834, 8.147, 5.582], [10.074, 7.861, 10.245], [2.079, 5.684, 9.711], [5.175, 10.025, 3.265], [6.246, 4.777, 6.572]]}}, "structure_relaxed_by_dft": {"cubic_cell_side_angstrom": 10.608, "positions_angstrom": {"Al": [[0.386, 0.915, 6.963], [1.195, 7.036, 6.958], [3.787, 2.971, 3.886], [2.757, 5.601, 2.304], [2.058, 2.449, 9.358], [10.328, 6.268, 2.248], [0.791, 4.048, 4.17], [4.774, 10.209, 8.941], [9.901, 9.449, 2.333]], "Ga": [[8.911, 2.726, 5.654], [1.395, 1.107, 4.04], [6.708, 7.741, 9.683], [3.757, 9.106, 6.011], [8.136, 0.098, 4.959], [8.585, 6.471, 7.617], [6.287, 2.001, 4.875], [3.085, 4.394, 6.686], [3.467, 1.448, 6.656]], "O": [[8.926, 6.773, 3.285], [2.953, 1.548, 3.062], [3.159, 0.226, 9.661], [9.862, 4.405, 5.014], [3.076, 2.79, 7.854], [5.04, 7.797, 6.127], [7.265, 3.739, 5.226], [7.318, 2.566, 1.347], [4.152, 10.451, 7.229], [3.267, 6.952, 3.31], [5.02, 0.24, 1.483], [7.569, 6.257, 5.997], [3.892, 4.36, 2.702], [8.959, 9.314, 3.881], [0.828, 10.187, 3.202], [0.409, 7.923, 2.224], [3.476, 9.629, 4.31], [6.472, 3.611, 8.076], [10.038, 7.173, 6.716], [6.975, 5.034, 0.25], [5.675, 1.101, 9.267], [0.892, 1.318, 8.647], [7.558, 1.501, 6.352], [4.529, 5.128, 5.778], [1.669, 1.784, 0.441], [1.125, 7.926, 5.06], [2.888, 9.224, 1.575], [9.108, 4.937, 8.55], [4.523, 2.311, 5.48], [8.482, 7.764, 9.012], [1.241, 4.003, 9.438], [8.17, 9.238, 6.359], [1.489, 5.323, 6.818], [8.689, 0.712, 9.062], [5.946, 7.626, 0.749], [6.493, 5.624, 3.031], [10.246, 2.567, 6.861], [1.85, 0.994, 5.862], [3.745, 5.311, 8.491], [6.269, 9.24, 8.756], [2.358, 3.644, 4.879], [10.001, 0.353, 5.56], [1.087, 7.269, 8.904], [1.072, 5.273, 2.88], [0.457, 9.584, 10.297], [10.004, 6.09, 0.521], [9.741, 2.796, 0.262], [9.604, 0.482, 1.52], [3.879, 8.497, 9.352], [6.309, 0.136, 4.566], [2.647, 8.094, 7.121], [6.179, 6.347, 8.573], [4.792, 3.438, 0.26], [9.022, 4.394, 2.361], [0.52, 9.72, 7.435], [0.325, 2.503, 3.404], [8.638, 8.6, 1.225], [6.081, 8.184, 3.679], [2.937, 6.217, 0.694], [5.51, 2.658, 3.306], [8.383, 1.813, 4.009]], "Sn": [[10.114, 8.929, 5.653], [10.306, 0.882, 10.237], [1.918, 9.188, 8.897], [9.182, 2.342, 2.251], [5.44, 4.605, 9.4], [5.873, 3.995, 1.891], [8.186, 5.194, 4.211], [8.909, 4.556, 10.543], [7.288, 7.577, 2.261], [2.042, 8.547, 3.315], [3.069, 0.577, 1.19]], "Zn": [[0.197, 4.142, 7.801], [7.137, 1.766, 8.224], [3.946, 7.875, 0.633], [6.17, 1.376, 0.436], [4.75, 6.564, 4.47], [8.104, 9.715, 8.254], [4.382, 7.107, 7.888], [6.813, 8.163, 5.562], [10.074, 7.853, 10.228], [2.069, 5.692, 9.68], [5.153, 10.016, 3.248], [6.226, 4.773, 6.556]]}}, "run_times": ["melt and quench on the learned potential PET-MAD-S 1.6 (with VASP's single points, to correct its pressure), 6 runs (97 to 104 atoms): 3,033 to 4,042 s each on 16 vCPUs (AMD EPYC).", "r²SCAN+rVV10 relaxation in VASP, 6 runs (97 to 104 atoms): 1,075 to 2,103 s each on 16 vCPUs (AMD EPYC).", "r²SCAN response to a field in VASP, 4 runs (97 to 102 atoms): 1,309 to 2,743 s each on 16 vCPUs (AMD EPYC, Intel Xeon).", "r²SCAN+rVV10 force constants in VASP, 4 runs (97 to 102 atoms): 1,691 to 2,179 s each on 16 vCPUs (AMD EPYC, Intel Xeon).", "r²SCAN+rVV10 elastic constants in VASP, 6 runs (97 to 104 atoms): 2,337 to 3,882 s each on 16 vCPUs (AMD EPYC, Intel Xeon).", "HSE06 levels in VASP, 4 runs (97 to 102 atoms): 237 to 289 s each on 16 vCPUs (AMD EPYC, Intel Xeon).", "r²SCAN optical spectrum in VASP, 4 runs (97 to 102 atoms): 1,092 to 2,461 s each on 16 vCPUs (AMD EPYC, Intel Xeon)."]}